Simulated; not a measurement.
{"formula": "MgVO3", "space_group": "Pnma", "property": "a calculation that gave no result", "of": {"calculation": "magnetocrystalline anisotropy", "settings": {"functional": "r2SCAN", "self-consistent": true}}, "method": {"name": "magnetocrystalline anisotropy, for the crystal as relaxed in r²SCAN+U (U = 1 eV on V)", "program": "dft"}, "notes": ["The remaining notes are on the crystal's structure and ground state.", "r²SCAN+U can choose the wrong magnetic order, or give one to a crystal that really has none.", "A U can give moments to a compound with one d electron that really has none, as it does the metal SrVO₃, and VO₂, whose ions really pair."], "structure": {"cell": {"a": 5.155, "b": 7.388, "c": 5.002}, "sites": [["Mg", "4c", 0.0567, 0.25, 0.4918], ["V", "4a", 0, 0, 0], ["O", "4c", 0.4417, 0.25, 0.6224], ["O", "8d", 0.1979, 0.5642, 0.6754]], "relaxed_in": "r²SCAN+U (U = 1 eV on V)", "starting_structure": "a calculated one from the Alexandria database"}, "ground_state": {"method": "r²SCAN+U", "program": "dft", "energy_above_hull_meV_per_atom": 79, "magnetic_order": "antiferromagnetic"}, "notes_on_the_results": {"notes": ["The anisotropy is not settled, since with spin–orbit coupling it is left with under 0.1 eV of gap. The finest k-mesh has 216 points, with a smearing of 0.1 eV.", "The remaining notes are on the crystal's structure and ground state.", "The crystal lies 79 meV per atom above another structure of this formula, one from the Materials Project in space group Cmcm."]}, "run_times": {"this_calculation": ["r²SCAN single point with force-theorem magnetic anisotropy, stopped by an error (20 atoms, 72 k-points, spin-polarised): 32 s on 16 vCPUs (AMD EPYC).", "r²SCAN single point, 2 runs (20 atoms, spin-polarised): 19 s (72 k-points) and 39 s (216 k-points) on 16 vCPUs (AMD EPYC).", "pymatgen, Ewald sums of magnetic dipoles: 1 s on 4 vCPUs (AMD EPYC).", "r²SCAN+SOC single point (20 atoms, 216 k-points): 2.4 min on 16 vCPUs (AMD EPYC).", "Together these used 63 vCPU-minutes."]}}